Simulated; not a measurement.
{"material": "amorphous Si₃₀Zr₂₇Hf₂₄Al₁₉ oxynitride with 31% N", "nominal_atomic_percent": {"Al": 7.17, "Hf": 9.06, "N": 19.3, "O": 42.96, "Si": 11.32, "Zr": 10.19}, "how_its_cells_were_made": "The learned potential PET-MAD-S 1.6 cooled 6 melts of about 98 atoms (starting temperature 4300 to 4500 K) at 95 to 99 K/ps, with its pressure corrected to DFT's, to 45% of their starting temperature, and then to 300 K in a few ps. VASP, in r²SCAN+rVV10 without spin, then relaxed each glass's atoms and volume at 0 K. Springs kept the hot anions from pairing. So fast a quench leaves more disorder than a real glass has, and the composition may really crystallise or unmix.", "cell": "Number 5 of 6. One cell's values scatter about the glass's.", "atoms_in_the_cell": {"Al": 7, "Hf": 9, "N": 19, "O": 44, "Si": 12, "Zr": 10}, "structure": {"method": "A learned potential's quench, last relaxed in r²SCAN+rVV10 by our DFT code.", "cubic_cell_side_angstrom": 10.85, "positions_angstrom": {"Al": [[4.21, 10.72, 8.47], [4.76, 10.37, 0.83], [7.73, 4.57, 0.88], [10.28, 4.44, 10.14], [8.69, 7.9, 8.28], [1.73, 1.74, 8.18], [10.19, 3.13, 7.45]], "Hf": [[0.67, 9.76, 8.98], [1.74, 4.36, 5.76], [3.13, 2.12, 0.67], [10.32, 8.64, 3.76], [6.87, 9.58, 9.73], [4.08, 2.93, 3.77], [2.13, 8.23, 6.65], [3.31, 5.69, 1.69], [9.08, 7.47, 1.1]], "N": [[5.49, 5.75, 5.95], [10.23, 4.26, 5.87], [7.5, 2.8, 0.33], [2.63, 9.7, 8.14], [1.19, 7.79, 8.63], [8.07, 8.0, 2.81], [5.73, 1.47, 9.15], [4.76, 3.56, 10.43], [8.99, 2.0, 6.58], [3.41, 1.43, 7.63], [4.71, 9.62, 9.94], [5.41, 10.6, 6.94], [9.82, 1.21, 1.84], [5.93, 2.94, 6.83], [6.99, 8.47, 7.88], [1.02, 6.2, 6.58], [3.87, 6.32, 10.7], [9.61, 10.51, 4.2], [9.6, 6.41, 7.74]], "O": [[8.43, 8.17, 10.11], [6.66, 9.81, 0.89], [8.07, 0.37, 9.27], [3.78, 7.24, 7.74], [1.45, 5.16, 1.39], [4.74, 9.48, 2.43], [2.82, 9.82, 5.32], [7.85, 10.48, 6.35], [3.41, 4.64, 7.19], [9.78, 9.31, 7.93], [9.36, 6.86, 4.96], [10.66, 3.05, 0.29], [0.7, 5.21, 9.31], [6.47, 5.6, 0.24], [1.27, 9.53, 3.07], [0.49, 0.58, 7.66], [1.64, 9.15, 10.78], [3.63, 3.62, 1.99], [9.51, 3.21, 9.06], [5.42, 5.31, 8.63], [2.69, 2.53, 5.16], [9.19, 5.45, 0.23], [6.39, 8.76, 4.99], [1.08, 3.14, 7.39], [2.73, 7.33, 2.47], [10.47, 3.89, 2.68], [10.77, 0.26, 10.37], [5.35, 6.48, 3.34], [10.15, 9.08, 1.53], [7.36, 0.54, 3.04], [7.79, 4.45, 5.44], [3.48, 7.45, 5.05], [0.34, 8.9, 5.64], [5.11, 1.32, 0.87], [5.81, 3.68, 4.2], [10.47, 6.71, 2.45], [3.47, 4.92, 4.37], [1.1, 5.34, 4.1], [1.46, 1.9, 1.93], [2.99, 0.12, 1.11], [7.88, 5.19, 2.54], [2.23, 2.16, 9.81], [4.55, 1.02, 4.0], [8.83, 2.42, 3.98]], "Si": [[4.52, 5.86, 7.39], [10.14, 5.99, 6.14], [0.44, 6.37, 8.23], [6.2, 4.13, 5.7], [8.91, 0.93, 3.28], [4.43, 6.2, 4.64], [5.14, 5.26, 10.28], [10.83, 2.58, 1.83], [8.95, 3.22, 5.35], [5.96, 2.3, 10.66], [0.43, 5.32, 2.66], [6.58, 9.38, 6.51]], "Zr": [[3.78, 0.61, 5.77], [0.85, 10.52, 1.27], [7.45, 6.39, 3.92], [9.14, 1.62, 10.52], [9.88, 10.64, 6.32], [6.72, 9.57, 3.02], [7.02, 1.27, 7.47], [3.11, 8.13, 9.71], [4.46, 3.02, 8.33], [3.13, 8.92, 3.48]]}}, "density": {"method": "The volume that VASP's r²SCAN+rVV10 gave after the learned potential's quench.", "known_error": "It was 4% from the measured density (root mean square) in 45 oxide glasses and dense films.", "g_per_cm3": 5.22}, "thermal_conductivity": {"method": "Calculated by the harmonic theory of Allen and Feldman, in r²SCAN+rVV10 without spin, by our plane-wave PAW DFT code. That relaxed the cell's atoms again at its volume, to 0.003 eV/Å, and found its force constants by perturbation theory, at 500 eV and Γ. They were interpolated to 4×4×4 wavevectors, with the long-ranged forces of the Born charges. A mode's diffusivity sums its couplings to the others by the heat flux, and we gave that sum's delta function a Gaussian's standard deviation of 1.3 meV, which is four spacings of the lower half of the modes. The modes have Bose–Einstein statistics, and the structure is frozen at every temperature. Anharmonicity, the long free paths of sound waves, any electrons' heat and a film's interfaces are left out.", "known_error": "It usually reads low, and it failed its check on films. For about 55 bulk oxide glasses at room temperature, it gave a median 0.8 of the measured value, and 0.65 to 1.1 for eight in ten. About a quarter of those were measured as diffusivities, which we multiplied by our own heat capacities. For 19 oxide and nitride films the median was 0.8 too, but that range was 0.5 to 1.6, and it predicted the changes between one laboratory's films no better than assuming none. In–Zn and In–Ga–Zn oxides read 0.45 to 0.75, and no oxide of Hf or Zr could be checked. Other temperatures are nearly unchecked, and the cold values can be much lower still, as Si₃N₄'s was at 100 K.", "cautions": ["Some of these results are doubtful; see the notes after them."], "at_300_k_w_per_m_k": 0.768, "along_x_y_and_z_at_300_k_w_per_m_k": [0.735, 0.756, 0.812], "by_temperature_w_per_m_k": {"100 K": 0.365, "150 K": 0.513, "200 K": 0.624, "250 K": 0.706, "300 K": 0.768, "400 K": 0.849, "500 K": 0.898, "600 K": 0.928}, "notes_on_the_results": {"cautions": ["In this cell, some interpolated modes away from Γ are imaginary, and are left out."]}}, "dielectric_response": {"method": "Perturbation theory in r²SCAN+rVV10 by our DFT code, on a shifted 2×2×2 mesh, with the ions' part from the harmonic modes at Γ. One soft mode can dominate that part in a cell.", "known_error": "These weren't themselves checked against measurements. In 356 oxide cells both constants were a median 2% above those of a method in VASP, whose static constant erred by about 25% against measured oxides. That one was 1.6 to 1.8 times too high for five of nine films with much La or Zr, and only 0.4 to 0.6 of the four highest measured constants, those of Nb₂O₅, SrTa₂O₆, LaLuO₃ and a bismuth borate.", "electronic_dielectric_constant": 4.1, "static_dielectric_constant": 17.3, "mean_born_charges_e": {"Al": 2.84, "Hf": 4.61, "N": -2.62, "O": -2.25, "Si": 3.34, "Zr": 4.73}}, "run_times": ["r²SCAN+rVV10 relaxation, perturbation theory with a field and Allen–Feldman sums in our DFT code (101 atoms): 665 s on 16 vCPUs (AMD EPYC)."]}